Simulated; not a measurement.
{"formula": "C18H24Au2Cl2N8P2", "space_group": "P-1", "property": "relaxed structure and formation energy", "method": {"name": "r²SCAN+rVV10", "program": "dft", "known_error": "On molecular and organic crystals with hydrogen in our tests, none with a Hubbard U, it put 14 formation energies 0.1 eV per atom below their measured enthalpies, and made volumes 5% too small, on average. Its competing phases and elements may have used any of our builds. Put on one zero, their energies agreed within 0.13 meV per atom in nine of ten, but about one magnetic run in fifty ended in another state."}, "notes": ["The values with spin–orbit coupling rest on a further run, with no atom moved. All the others leave it out.", "The hull is built from a list of measured and predicted phases of these elements, in the same method. Most of those were relaxed by a learned potential and then loosely by DFT, which in a few left the potential's cell as it was.", "In our tests the cohesive energies of 22 transition metals missed by 0.4 eV per atom on average, and a compound carries its elements' errors in proportion.", "The formation energy leaves out zero-point energy, which matters with so much hydrogen.", "The cohesive energy is relative to free atoms, and not to free molecules.", "An organic compound can lie far above the hull and still keep, since its bonds change only over high barriers.", "The groups are judged by their atoms' distances, and leave out bonds to metals.", "A label such as C1 counts that element's sites, in the structure's order.", "The formation energy is relative to fcc Au, graphite, black P (measured enthalpies usually start from red P or else from white P, which lies higher), N₂ molecules, H₂ molecules and Cl₂ molecules.", "Our list of phases has no other structure of this formula, so none was compared.", "In a crystal of molecules, the gap in r²SCAN+rVV10 was typically 35 to 45% narrower than by G₀W₀ in our tests."], "values": {"formation_energy_eV_per_atom": -0.078, "energy_above_hull_meV_per_atom": 250, "cohesive_energy_eV_per_atom": 4.55, "band_gap_eV": 3.74, "gap_is_direct": false, "least_direct_gap_eV": 3.79, "density_g_per_cm3": 2.4, "volume_Å3_per_atom": 10.88, "magnetic_order": "none", "formation_energy_with_spin_orbit_eV_per_atom": -0.076, "band_gap_with_spin_orbit_eV": 3.68, "least_direct_gap_with_spin_orbit_eV": 3.73, "covalent_groups_of_non_metals_per_formula_unit": {"C18H24N8P2": 1}, "dimensions_of_bonding": 0, "is_polar": false, "nearest_neighbours_Å": {"C–H": 1.08, "C–N": 1.33, "C–P": 1.79, "Au–P": 2.23, "Au–Cl": 2.31}, "neighbours": {"Au": "1 P at 2.23 Å and 1 Cl at 2.31 Å (P–Au–Cl 175°)", "C1": "2 H at 1.09 Å (108° apart), 1 C at 1.52 Å and 1 P at 1.82 Å (C–C–P 113°)", "C2 and C7": "3 H at 1.09 Å and 1 N at 1.45 to 1.46 Å", "C3 and C5": "2 N at 1.33 to 1.37 Å (111 to 112° apart) and 1 P at 1.79 to 1.80 Å", "C4, C6, C8 and C9": "1 H at 1.08 Å, 1 N at 1.36 to 1.37 Å and 1 C at 1.37 to 1.38 Å (N–C–C 106 to 110°)", "P": "3 C (1 at 1.79, 1 at 1.80 and 1 at 1.82 Å) and 1 Au at 2.23 Å", "N1 and N4": "3 C at 1.36 to 1.46 Å", "N2 and N3": "2 C at 1.33 to 1.37 Å (105 to 106° apart)", "H1, H2, H3, H4, H5, H6, H7, H8, H9, H10, H11 and H12": "1 C at 1.08 to 1.09 Å", "Cl": "1 Au at 2.31 Å"}, "shortest_distances_of_other_pairs_Å": {"Au–Au": 3.58}, "lowest_mixture_of_other_formulas": [{"formula": "P3N9H12", "space_group": "P2_1/c", "share_of_atoms": 0.286, "formation_energy_eV_per_atom": -0.457, "structure_is_from": "the Materials Project"}, {"formula": "C", "share_of_atoms": 0.286}, {"formula": "NH4Cl", "space_group": "P-43m", "share_of_atoms": 0.214, "formation_energy_eV_per_atom": -0.706, "structure_is_from": "the Materials Project"}, {"formula": "CH4", "space_group": "I-43m", "share_of_atoms": 0.179, "formation_energy_eV_per_atom": -0.258, "structure_is_from": "the Materials Project"}, {"formula": "Au", "share_of_atoms": 0.036}], "energy_above_that_mixture_meV_per_atom": 250}, "structure": {"cell": {"a": 7.582, "b": 9.167, "c": 9.78, "alpha": 107.05, "beta": 104.81, "gamma": 98.67}, "sites": [["Au", "2i", 0.1091, 0.4822, 0.1775], ["C", "2i", 0.0219, 0.9212, 0.998], ["C", "2i", 0.0434, 0.7923, 0.6338], ["C", "2i", 0.2574, 0.2083, 0.2992], ["C", "2i", 0.2638, 0.1736, 0.5127], ["C", "2i", 0.3554, 0.2287, 0.0423], ["C", "2i", 0.3848, 0.7149, 0.0106], ["C", "2i", 0.4047, 0.5239, 0.7745], ["C", "2i", 0.4354, 0.1736, 0.4896], ["C", "2i", 0.4984, 0.1471, 0.8827], ["P", "2i", 0.1725, 0.246, 0.1266], ["N", "2i", 0.1517, 0.1978, 0.3918], ["N", "2i", 0.3366, 0.1133, 0.9162], ["N", "2i", 0.4305, 0.1951, 0.3563], ["N", "2i", 0.477, 0.6633, 0.9097], ["H", "2i", 0.0529, 0.908, 0.1083], ["H", "2i", 0.0615, 0.6903, 0.6673], ["H", "2i", 0.0754, 0.7768, 0.5289], ["H", "2i", 0.1384, 0.8988, 0.7221], ["H", "2i", 0.143, 0.9069, 0.959], ["H", "2i", 0.2123, 0.16, 0.6025], ["H", "2i", 0.2465, 0.6499, 0.997], ["H", "2i", 0.2789, 0.453, 0.7788], ["H", "2i", 0.3725, 0.558, 0.6746], ["H", "2i", 0.4768, 0.9308, 0.2135], ["H", "2i", 0.4386, 0.84, 0.4387], ["H", "2i", 0.5095, 0.4545, 0.7696], ["Cl", "2i", 0.057, 0.7306, 0.2531]], "relaxed_in": "r²SCAN+rVV10", "before_relaxation": {"source": "a measured one from the Crystallography Open Database", "space_group": "P-1", "cell": {"a": 7.765, "b": 9.36, "c": 9.731, "alpha": 106.65, "beta": 103.91, "gamma": 100.65}, "sites": [["Au", "2i", 0.1157, 0.4741, 0.179], ["C", "2i", 0.0176, 0.922, 0.9988], ["C", "2i", 0.0404, 0.7933, 0.6264], ["C", "2i", 0.2509, 0.2028, 0.3014], ["C", "2i", 0.257, 0.1688, 0.5132], ["C", "2i", 0.3569, 0.2286, 0.0468], ["C", "2i", 0.3862, 0.7177, 0.004], ["C", "2i", 0.4038, 0.5262, 0.7682], ["C", "2i", 0.4204, 0.1676, 0.4892], ["C", "2i", 0.4984, 0.1485, 0.8899], ["P", "2i", 0.1734, 0.2433, 0.1288], ["N", "2i", 0.1475, 0.1941, 0.3943], ["N", "2i", 0.3349, 0.114, 0.9202], ["N", "2i", 0.4178, 0.1881, 0.354], ["N", "2i", 0.4772, 0.6659, 0.9044], ["H", "2i", 0.0421, 0.9182, 0.1021], ["H", "2i", 0.0498, 0.6984, 0.6477], ["H", "2i", 0.0724, 0.7897, 0.5342], ["H", "2i", 0.1255, 0.8834, 0.7111], ["H", "2i", 0.1293, 0.9141, 0.9684], ["H", "2i", 0.2237, 0.1546, 0.5972], ["H", "2i", 0.2652, 0.6693, 0.9998], ["H", "2i", 0.2854, 0.4662, 0.7669], ["H", "2i", 0.386, 0.5564, 0.6784], ["H", "2i", 0.4734, 0.9127, 0.1937], ["H", "2i", 0.4771, 0.8454, 0.4441], ["H", "2i", 0.4911, 0.4628, 0.7684], ["Cl", "2i", 0.0623, 0.7128, 0.2434]]}}, "measured": ["Measured at 183 K: a = 7.765 Å, b = 9.360 Å, c = 9.731 Å, α = 106.65°, β = 103.91° and γ = 100.65° (Wetzel et al., Dalton transactions, 2011; COD 7016394). The relaxed volume is 3.7% smaller. In the measured cell, the relaxed fractional coordinates put every atom but H within 0.19 Å of its measured place, and every H within 0.29 Å. A measured place of H is often rough, above all where it was found with X-rays, which hardly see H and put it too near the atom that it is bonded to."], "notes_on_the_results": {"notes": ["DFT reaches this structure both by itself and after a learned potential has taken the relaxation's first steps. No distortion of lower symmetry was looked for, except any that an order of spins or orbitals brings, so the crystal may be unstable against one.", "The strongest bonds, judged by their lengths, form separate Au₂C₁₈P₂N₈H₂₄Cl₂ groups, and the shortest contact between those is H–Cl at 2.45 Å. Between atoms other than H it is C–C at 3.28 Å.", "No moments survive from a start with parallel spins.", "The band gap is indirect, from a point near k = (−0.04, 0.3, 0.33) to the zone-boundary point k = (0, 0, 0.5). At their nearest, the two edges' k-points lie 0.21 Å⁻¹ apart. The least direct gap lies at a point near k = (−0.04, 0.08, 0.42). Here k is in the reciprocal axes of the conventional cell."]}, "run_times": {"relaxation_and_ground_state": ["The learned potential PET-MAD, first guess at the structure, which DFT may not use (56 atoms): 41 s on 4 vCPUs (AMD EPYC).", "r²SCAN+rVV10 single point, 3 runs (56 atoms): from 8 s (12 k-points) to 24 s (18 k-points, spin-polarised) on 16 vCPUs (Intel Xeon), summing to 52 s.", "r²SCAN+rVV10 relaxation, 3 runs (56 atoms): from 35 s (80 k-points, 2 steps) to 69 s (18 k-points, 17 steps) on 16 vCPUs (Intel Xeon), summing to 2.4 min.", "r²SCAN+rVV10 single point with band energies, 3 runs (56 atoms, 18 k-points): from 20 s (bands at 30 k-points) to 35 s (bands at 76 k-points) on 16 vCPUs (Intel Xeon), summing to 83 s.", "r²SCAN+rVV10+SOC single point with band energies (56 atoms, 12 k-points, bands at 13 k-points): 63 s on 16 vCPUs (Intel Xeon).", "Together these used 94 vCPU-minutes."]}}